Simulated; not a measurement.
{"subject": "A step of wet etching: the Si–O bond of Si(OH)₂F–OSi(OH)₃, attacked in water by HF₂⁻, with 2 further water molecules", "context": "The cluster is a free molecule that stands for one site of SiO₂, with no lattice to hold it. The etchant is met in buffered and dilute HF. Clusters and etchants are crossed systematically, so this needn't be a workable etch, and one step's rate isn't a film's etch rate.", "cluster_smiles": "O[Si](O)(O)[O:2][Si:1](O)(O)F", "etchant_smiles": "[F-:3].F", "numbered_atoms": "1 is the centre, 2 leaves it, and 3 or an atom like it attacks. Protons on N, O, S and halogens are free to move, so the names are of the starting forms.", "total_charge": -1, "method": {"search": "A learned potential (OrbMol-v2), with a correction for the solvent that we fitted to DFT, searched at random for the complexes, intermediates and saddles, with protons passing directly or by way of the other molecules. It kept only paths on which the named etchant breaks the named bond, though a water may bind the centre too, and which leave the cluster's other bonds whole. So an attack by another of the molecules, on another bond or on a capping group may be faster. Most of that search ran on a quicker network that we taught to copy the potential, which then refined the lowest. All structures are closed shells, so no path by way of radicals, or of the solid's own electrons and holes, was searched.", "structures_and_vibrations": "B3LYP-D4 in PySCF, in a C-PCM continuum of water with SMD's radii (but at least 2 Å for metals), then converged the lowest candidates, followed each saddle downhill to both its ends by relaxations in short steps, and gave the vibrations, by differences of its forces. Its basis is def2-SVP on H to F, and def2-TZVP on heavier atoms without the main groups' f functions, with diffuse functions on N, chalcogens and halogens. Every structure, vibration and energy here is from DFT or beyond. ", "energies": "Final energies are single points by PySCF, in the def2-TZVPD basis with density fitting, in SMD's continuum of water at 25 °C, with SMD18's radii for Br and I and at least 2 Å for each metal. Elements past Kr have def2's scalar-relativistic core potentials, and there is no other relativity, no spin–orbit coupling and no counterpoise correction. The second continuum is C-PCM, with 1.2 times the van der Waals radii (1.32 Å for H, and at least 2.4 Å for metals) and no surface tensions. The values in a vacuum are on the same structures. There most ions with two or more negative charges don't bind their last electrons, which only the basis holds in. CCSD(T) is a composite estimate of its basis limit in a vacuum, with ωB97M-V's solvation energy added: Hartree–Fock in quadruple zeta, MP2's correlation extrapolated from triple and quadruple zeta (both by PySCF), and Psi4's DLPNO-CCSD(T) less its local MP2 in triple zeta, with its normal cut-offs, but for a tight one on pairs and looser ones on triples. The bases are jun-cc-pV(n+d)Z for H, B to F and Al to Cl, cc-pwCVnZ for the d block, and aug-cc-pwCVnZ less its highest diffuse shell for the heavier p block, with core potentials from Cu on. The d block's outer cores and the heavier p block's d shells are correlated, and other cores are frozen. On 14 small reactions of ours, the local approximation was 0.014 eV (0.6% of their mean size) from canonical CCSD(T) on average, and at most 0.04 eV (3%), and bound every complex a little too weakly.", "charges_and_bond_orders": "Charges, Wiberg's bond orders (both in intrinsic atomic orbitals) and frontier levels are ωB97M-V's in SMD. Atoms are numbered by their lines in that point's own structure, and angles are in degrees.", "free_energies": "A free energy adds to each method's energy the zero-point and thermal terms of a rigid rotor and harmonic oscillator, with Grimme's free-rotor entropy for soft modes, at 1 mol/L. Each state is the lowest arrangement that was found for it, with no symmetry number or entropy of conformers, so values are for one bond. Changes of conformer and of hydrogen bonds, the moves of protons away from an intermediate's centre or within the reactants' and products' complexes, and a metal's uptake of water are all taken to be fast.", "barriers_and_rates": "The barrier is the largest rise in free energy along the path, from the separate reactants, their complex, or any intermediate that is reached before that rise's top. B3LYP-D4, with estimated thermal terms, judges which minima off the path are so reached. But where such a minimum seemed deep enough to raise the barrier, and its way in lay within about 30 kJ/mol of that top, ωB97M-V at 25 °C settles it for all methods. Every method's barrier is along the path that is lowest by ωB97M-V, which needn't be its own lowest. Rates are Eyring's, with no tunnelling or recrossing. The continuum is that of pure water at 25 °C at every temperature, which is a rough stand-in for a hot or concentrated bath, and its own entropy is counted in the energy. Bringing molecules together costs a gas's entropy here, so a barrier from the separate reactants probably grows too fast with temperature, by roughly 15 kJ/mol in 100 K, and these rates give no reliable activation energy."}, "known_errors": "These calculations missed their check against measurements, in every method. On 31 measured rates of molecules in water, ωB97M-V's barriers are 13 kJ/mol (17%) off on average, which is over a hundredfold in rate. It orders 49 of 53 clearly different pairs of molecules' rates rightly, but its differences are about as far off as the measured ones are large. Against 19 etch rates of Si, Ge and their compounds, each taken as one site's barrier, it's 27 kJ/mol (30%) off, and orders only 16 of 21 clear pairs rightly, so it doesn't predict selectivities. Its 22 activation energies are 30 kJ/mol (51%) too low on average. No molecule tested an oxidation, fluoride's attack on Si, or any bond of Si or Ge but Si–O, and nothing tested HfO₂, ZrO₂, a low-k film or any III–V compound but AlN. For Si–O bonds, ωB97M-V's barriers are 13 kJ/mol (19%) too high on average for four methylsiloxanes with H₃O⁺ and OH⁻, but 30 (30%) too low against six etch rates of silica. In our own tests, three new searches in place of the one, with an earlier and less thorough way of following them up, moved 102 barriers by 4 kJ/mol (6%) on average, 13 of them by over 10, and by at most 26. Converging and vibrating the structures again in a triple-zeta basis on every atom moved 21 smaller cases' barriers by 1.2 kJ/mol (1.4%) on average, and by at most 4. The forces leave out the grid's response. Adding it, on a finer grid, moved 34 structures' free energies by 0.3 kJ/mol on average (0.4% of a typical barrier), and by at most 3.", "separate_reactants": {"about": "The zero of every level is the cluster alone at 1 mol/L, and the etchant together with its waters at 1 mol/L, each in the continuum. The etchant's waters are arranged as in a further search, for forms with fewer hydrogen bonds, whose softer vibrations lower the free energy. ", "cluster": {"centre": "Si6", "centre's_charge": 2.04, "centre's_neighbours": [{"atoms": "Si6–O5", "group": "O(Si), which leaves", "length_ang": 1.609, "bond_order": 0.73, "charge": -1.03, "hydrogen_bonds_accepted": 0}, {"atoms": "Si6–O7", "group": "OH", "length_ang": 1.621, "bond_order": 0.78, "charge": -0.91, "hydrogen_bonds_accepted": 0, "angle_from_the_leaving_atom": 114}, {"atoms": "Si6–O8", "group": "OH", "length_ang": 1.618, "bond_order": 0.78, "charge": -0.91, "hydrogen_bonds_accepted": 0, "angle_from_the_leaving_atom": 109}, {"atoms": "Si6–F9", "group": "F", "length_ang": 1.608, "bond_order": 0.63, "charge": -0.58, "hydrogen_bonds_accepted": 0, "angle_from_the_leaving_atom": 106}], "highest_filled_eV": -11.588, "lowest_empty_eV": 0.46, "imaginary_modes_counted_as_real_per_cm": ["20i"]}, "etchant_with_its_waters": {"molecules": "HF₂⁻ + 2 H₂O", "highest_filled_eV": -11.267, "imaginary_modes_counted_as_real_per_cm": ["16i", "4i"]}}, "mechanism": "associative: the centre takes a new group, and the bond breaks afterwards", "lowest_path_found": [{"point": "the reactants' complex", "molecules": "Si₂H₅O₆F + HF₂⁻ + 2 H₂O", "free_energy_at_25_C_kJ_per_mol": {"ωB97M-V": -3.5, "PBE0-D3(BJ)": -9.8, "r²SCAN-D4": -16.8, "LC-ωPBE-D3(BJ)": 1.7, "ωB97M-V in C-PCM": -5.8}, "energy_without_thermal_terms_by_ωB97M-V_kJ_per_mol": -84.1, "centre": "Si6", "centre's_charge": 2.01, "centre's_neighbours": [{"atoms": "Si6–O5", "group": "O(Si), which leaves", "length_ang": 1.616, "bond_order": 0.72, "charge": -1.03, "hydrogen_bonds_accepted": 0}, {"atoms": "Si6–O7", "group": "OH", "length_ang": 1.616, "bond_order": 0.79, "charge": -0.94, "hydrogen_bonds_accepted": 0, "angle_from_the_leaving_atom": 113}, {"atoms": "Si6–O8", "group": "OH", "length_ang": 1.621, "bond_order": 0.78, "charge": -0.94, "hydrogen_bonds_accepted": 0, "angle_from_the_leaving_atom": 111}, {"atoms": "Si6–F9", "group": "F", "length_ang": 1.607, "bond_order": 0.62, "charge": -0.59, "hydrogen_bonds_accepted": 0, "angle_from_the_leaving_atom": 107}]}, {"point": "saddle 1", "what": "Between the two ends of its descents, Si6–F11 forms.", "unstable_mode_per_cm": "178i", "that_mode_mostly_changes": ["Si6–F11"], "free_energy_at_25_C_kJ_per_mol": {"ωB97M-V": 25.0, "PBE0-D3(BJ)": 25.5, "r²SCAN-D4": 14.4, "LC-ωPBE-D3(BJ)": 32.1, "ωB97M-V in C-PCM": 26.1}, "energy_without_thermal_terms_by_ωB97M-V_kJ_per_mol": -57.4, "centre": "Si6", "centre's_charge": 1.97, "centre's_neighbours": [{"atoms": "Si6–O5", "group": "O(Si), which leaves", "length_ang": 1.626, "bond_order": 0.7, "charge": -1.03, "hydrogen_bonds_accepted": 0}, {"atoms": "Si6–O7", "group": "OH", "length_ang": 1.639, "bond_order": 0.75, "charge": -0.91, "hydrogen_bonds_accepted": 0, "angle_from_the_leaving_atom": 116}, {"atoms": "Si6–O8", "group": "OH", "length_ang": 1.641, "bond_order": 0.75, "charge": -0.91, "hydrogen_bonds_accepted": 0, "angle_from_the_leaving_atom": 117}, {"atoms": "Si6–F9", "group": "F", "length_ang": 1.639, "bond_order": 0.56, "charge": -0.62, "hydrogen_bonds_accepted": 0, "angle_from_the_leaving_atom": 101}, {"atoms": "Si6–F11", "group": "F", "length_ang": 2.264, "bond_order": 0.19, "charge": -0.65, "hydrogen_bonds_accepted": 2, "angle_from_the_leaving_atom": 84}]}, {"point": "intermediate 1", "what": "an adduct", "molecules": "Si₂H₅O₆F₂⁻ + HF + 2 H₂O", "free_energy_at_25_C_kJ_per_mol": {"ωB97M-V": 9.4, "PBE0-D3(BJ)": 10.3, "r²SCAN-D4": -0.3, "LC-ωPBE-D3(BJ)": 17.0, "ωB97M-V in C-PCM": 9.6}, "energy_without_thermal_terms_by_ωB97M-V_kJ_per_mol": -82.2, "centre": "Si6", "centre's_charge": 1.96, "centre's_neighbours": [{"atoms": "Si6–O5", "group": "O(Si), which leaves", "length_ang": 1.656, "bond_order": 0.66, "charge": -1.03, "hydrogen_bonds_accepted": 0}, {"atoms": "Si6–O7", "group": "OH", "length_ang": 1.669, "bond_order": 0.72, "charge": -0.92, "hydrogen_bonds_accepted": 0, "angle_from_the_leaving_atom": 119}, {"atoms": "Si6–O8", "group": "OH", "length_ang": 1.69, "bond_order": 0.66, "charge": -0.88, "hydrogen_bonds_accepted": 1, "angle_from_the_leaving_atom": 118}, {"atoms": "Si6–F9", "group": "F", "length_ang": 1.708, "bond_order": 0.49, "charge": -0.66, "hydrogen_bonds_accepted": 0, "angle_from_the_leaving_atom": 93}, {"atoms": "Si6–F11", "group": "F", "length_ang": 1.755, "bond_order": 0.45, "charge": -0.63, "hydrogen_bonds_accepted": 1, "angle_from_the_leaving_atom": 90}]}, {"point": "saddle 2", "what": "Between the two ends of its descents, Si6–O5 breaks and H22 moves from F11 to O5.", "unstable_mode_per_cm": "92i", "that_mode_mostly_changes": ["F11–H22", "O5–H22"], "free_energy_at_25_C_kJ_per_mol": {"ωB97M-V": 34.9, "PBE0-D3(BJ)": 38.3, "r²SCAN-D4": 24.9, "LC-ωPBE-D3(BJ)": 44.3, "ωB97M-V in C-PCM": 34.6}, "energy_without_thermal_terms_by_ωB97M-V_kJ_per_mol": -51.9, "centre": "Si6", "centre's_charge": 1.97, "centre's_neighbours": [{"atoms": "Si6–O5", "group": "OH(Si), which leaves", "length_ang": 1.956, "bond_order": 0.37, "charge": -0.91, "hydrogen_bonds_accepted": 0}, {"atoms": "Si6–O7", "group": "OH", "length_ang": 1.649, "bond_order": 0.75, "charge": -0.93, "hydrogen_bonds_accepted": 0, "angle_from_the_leaving_atom": 89}, {"atoms": "Si6–O8", "group": "OH", "length_ang": 1.642, "bond_order": 0.75, "charge": -0.93, "hydrogen_bonds_accepted": 0, "angle_from_the_leaving_atom": 91}, {"atoms": "Si6–F9", "group": "F", "length_ang": 1.644, "bond_order": 0.57, "charge": -0.59, "hydrogen_bonds_accepted": 0, "angle_from_the_leaving_atom": 85}, {"atoms": "Si6–F10", "group": "F", "length_ang": 1.673, "bond_order": 0.53, "charge": -0.64, "hydrogen_bonds_accepted": 0, "angle_from_the_leaving_atom": 175}], "other_changing_bonds": [{"atoms": "O5–H22", "length_ang": 1.128, "bond_order": 0.49}, {"atoms": "F11–H22", "length_ang": 1.229, "bond_order": 0.33}]}, {"point": "the products' complex", "molecules": "SiH₂O₂F₃⁻ + SiH₄O₄ + 2 H₂O", "free_energy_at_25_C_kJ_per_mol": {"ωB97M-V": -9.2, "PBE0-D3(BJ)": -4.5, "r²SCAN-D4": -16.3, "LC-ωPBE-D3(BJ)": 3.4, "ωB97M-V in C-PCM": -10.5}, "energy_without_thermal_terms_by_ωB97M-V_kJ_per_mol": -102.9, "centre": "Si6", "centre's_charge": 2.0, "centre's_neighbours": [{"atoms": "Si6–O5", "group": "OH(Si), which leaves", "length_ang": 3.883, "bond_order": 0, "charge": -0.94, "hydrogen_bonds_accepted": 0}, {"atoms": "Si6–O7", "group": "OH", "length_ang": 1.66, "bond_order": 0.71, "charge": -0.91, "hydrogen_bonds_accepted": 1}, {"atoms": "Si6–O8", "group": "OH", "length_ang": 1.68, "bond_order": 0.67, "charge": -0.88, "hydrogen_bonds_accepted": 1}, {"atoms": "Si6–F9", "group": "F", "length_ang": 1.698, "bond_order": 0.51, "charge": -0.65, "hydrogen_bonds_accepted": 0}, {"atoms": "Si6–F10", "group": "F", "length_ang": 1.639, "bond_order": 0.59, "charge": -0.6, "hydrogen_bonds_accepted": 0}, {"atoms": "Si6–F11", "group": "F", "length_ang": 1.732, "bond_order": 0.47, "charge": -0.62, "hydrogen_bonds_accepted": 1}]}], "barrier": {"at_25_C_kJ_per_mol": {"ωB97M-V": 38.4, "PBE0-D3(BJ)": 48.1, "r²SCAN-D4": 41.7, "LC-ωPBE-D3(BJ)": 44.3, "ωB97M-V in C-PCM": 40.5}, "range_over_the_methods_kJ_per_mol": 9.7, "that_range_as_percent_of_ωB97M-V's_barrier": 25, "by_ωB97M-V_it_runs": "from the reactants' complex to saddle 2", "its_parts_by_ωB97M-V_kJ_per_mol": {"energy_in_a_vacuum": 90.8, "the_continuum": -58.6, "zero_point_energy": 2.7, "thermal_enthalpy": -2.5, "minus_T_times_entropy": 5.9}, "the_same_rise_by_the_structures'_B3LYP-D4_kJ_per_mol": 57.5}, "rates": [{"celsius": 25, "barrier_by_ωB97M-V_kJ_per_mol": 38.4, "log10_of_the_rate_per_second_with_1_mol_per_L_of_etchant": {"ωB97M-V": 6.1, "PBE0-D3(BJ)": 4.4, "r²SCAN-D4": 5.5, "LC-ωPBE-D3(BJ)": 5.0, "ωB97M-V in C-PCM": 5.7}, "log10_of_the_dilute_rate_constant_from_the_separate_reactants_by_ωB97M-V_L_per_mol_s": 6.7}, {"celsius": 80, "barrier_by_ωB97M-V_kJ_per_mol": 48.5, "log10_of_the_rate_per_second_with_1_mol_per_L_of_etchant": {"ωB97M-V": 5.7, "PBE0-D3(BJ)": 5.2, "r²SCAN-D4": 6.6, "LC-ωPBE-D3(BJ)": 4.3, "ωB97M-V in C-PCM": 5.7}}], "another_path": {"mechanism": "associative: the centre takes a new group, and the bond breaks afterwards", "points": ["the reactants' complex", "saddle 1", "intermediate 1", {"point": "saddle 3", "what": "Between the two ends of its descents, H20 moves from F11 to O12 and H22 moves from O12 to O5.", "unstable_mode_per_cm": "602i", "that_mode_mostly_changes": ["O12–H22", "O5–H22"], "free_energy_at_25_C_kJ_per_mol": {"ωB97M-V": 38.2, "PBE0-D3(BJ)": 38.9, "r²SCAN-D4": 23.1, "LC-ωPBE-D3(BJ)": 43.5, "ωB97M-V in C-PCM": 38.0}, "energy_without_thermal_terms_by_ωB97M-V_kJ_per_mol": -47.6, "note": "By ωB97M-V, with the thermal terms, it lies under a neighbouring minimum, and so is no barrier from that side.", "centre": "Si6", "centre's_charge": 1.97, "centre's_neighbours": [{"atoms": "Si6–O5", "group": "OH(Si), which leaves", "length_ang": 1.861, "bond_order": 0.42, "charge": -0.93, "hydrogen_bonds_accepted": 0}, {"atoms": "Si6–O7", "group": "OH", "length_ang": 1.645, "bond_order": 0.76, "charge": -0.94, "hydrogen_bonds_accepted": 0, "angle_from_the_leaving_atom": 92}, {"atoms": "Si6–O8", "group": "OH", "length_ang": 1.67, "bond_order": 0.69, "charge": -0.91, "hydrogen_bonds_accepted": 0, "angle_from_the_leaving_atom": 86}, {"atoms": "Si6–F9", "group": "F", "length_ang": 1.691, "bond_order": 0.52, "charge": -0.65, "hydrogen_bonds_accepted": 0, "angle_from_the_leaving_atom": 176}, {"atoms": "Si6–F10", "group": "F", "length_ang": 1.64, "bond_order": 0.58, "charge": -0.61, "hydrogen_bonds_accepted": 0, "angle_from_the_leaving_atom": 87}], "other_changing_bonds": [{"atoms": "O5–H22", "length_ang": 1.193, "bond_order": 0.42}, {"atoms": "F11–H20", "length_ang": 1.455, "bond_order": 0.19}, {"atoms": "O12–H20", "length_ang": 1.03, "bond_order": 0.65}, {"atoms": "O12–H22", "length_ang": 1.223, "bond_order": 0.4}]}, {"point": "intermediate 2", "what": "an adduct", "molecules": "Si₂H₆O₆F₂ + F⁻ + 2 H₂O", "free_energy_at_25_C_kJ_per_mol": {"ωB97M-V": 42.0, "PBE0-D3(BJ)": 41.5, "r²SCAN-D4": 29.2, "LC-ωPBE-D3(BJ)": 49.6, "ωB97M-V in C-PCM": 39.6}, "energy_without_thermal_terms_by_ωB97M-V_kJ_per_mol": -50.5, "centre": "Si6", "centre's_charge": 1.98, "centre's_neighbours": [{"atoms": "Si6–O5", "group": "OH(Si), which leaves", "length_ang": 2.001, "bond_order": 0.33, "charge": -0.87, "hydrogen_bonds_accepted": 0}, {"atoms": "Si6–O7", "group": "OH", "length_ang": 1.625, "bond_order": 0.8, "charge": -0.94, "hydrogen_bonds_accepted": 0, "angle_from_the_leaving_atom": 91}, {"atoms": "Si6–O8", "group": "OH", "length_ang": 1.662, "bond_order": 0.69, "charge": -0.89, "hydrogen_bonds_accepted": 1, "angle_from_the_leaving_atom": 84}, {"atoms": "Si6–F9", "group": "F", "length_ang": 1.671, "bond_order": 0.54, "charge": -0.63, "hydrogen_bonds_accepted": 0, "angle_from_the_leaving_atom": 174}, {"atoms": "Si6–F10", "group": "F", "length_ang": 1.627, "bond_order": 0.6, "charge": -0.6, "hydrogen_bonds_accepted": 0, "angle_from_the_leaving_atom": 83}]}, {"point": "saddle 4", "what": "Between the two ends of its descents, Si6–O5 breaks.", "unstable_mode_per_cm": "118i", "that_mode_mostly_changes": ["O5–Si6"], "free_energy_at_25_C_kJ_per_mol": {"ωB97M-V": 40.7, "PBE0-D3(BJ)": 41.5, "r²SCAN-D4": 29.5, "LC-ωPBE-D3(BJ)": 50.3, "ωB97M-V in C-PCM": 37.8}, "energy_without_thermal_terms_by_ωB97M-V_kJ_per_mol": -50.0, "note": "By ωB97M-V, with the thermal terms, it lies under a neighbouring minimum, and so is no barrier from that side.", "centre": "Si6", "centre's_charge": 2.0, "centre's_neighbours": [{"atoms": "Si6–O5", "group": "OH(Si), which leaves", "length_ang": 2.18, "bond_order": 0.24, "charge": -0.88, "hydrogen_bonds_accepted": 0}, {"atoms": "Si6–O7", "group": "OH", "length_ang": 1.611, "bond_order": 0.82, "charge": -0.94, "hydrogen_bonds_accepted": 0, "angle_from_the_leaving_atom": 88}, {"atoms": "Si6–O8", "group": "OH", "length_ang": 1.652, "bond_order": 0.71, "charge": -0.89, "hydrogen_bonds_accepted": 1, "angle_from_the_leaving_atom": 82}, {"atoms": "Si6–F9", "group": "F", "length_ang": 1.651, "bond_order": 0.56, "charge": -0.62, "hydrogen_bonds_accepted": 0, "angle_from_the_leaving_atom": 174}, {"atoms": "Si6–F10", "group": "F", "length_ang": 1.617, "bond_order": 0.61, "charge": -0.59, "hydrogen_bonds_accepted": 0, "angle_from_the_leaving_atom": 80}]}, "the products' complex"], "barrier_at_25_C_kJ_per_mol": {"ωB97M-V": 45.5, "PBE0-D3(BJ)": 51.3, "r²SCAN-D4": 46.2, "LC-ωPBE-D3(BJ)": 50.3, "ωB97M-V in C-PCM": 45.4}}, "net_reaction": {"about": "That bond's reaction with the neutral reagent, between separate molecules in the continuum with no explicit water, each at 1 mol/L but for water, which is pure. Against eight measured equilibria, ωB97M-V's net reactions are 28 kJ/mol (109%) too favourable for the four in which HF replaces a borate's OH, and 6 (47%) off on average for the rest. Against the NBS tables (Wagman et al., J. Phys. Chem. Ref. Data 11, Suppl. 2, 1982), ωB97M-V in SMD hydrates a lone HF 14 kJ/mol (43%) too weakly, and a water 4 kJ/mol (16%) too strongly, which by itself makes the side with HF too high.", "smiles": "F + O[Si](O)(O)O[Si](O)(O)F >> O[Si](O)(F)F + O[Si](O)(O)O", "free_energy_at_25_C_kJ_per_mol": {"ωB97M-V": -26.9, "PBE0-D3(BJ)": -25.4, "r²SCAN-D4": -29.9, "LC-ωPBE-D3(BJ)": -23.7, "CCSD(T)": -26.3, "ωB97M-V in C-PCM": -23.3}, "energy_without_thermal_terms_by_ωB97M-V_kJ_per_mol": -18.4}, "starts_in_the_search": 10001, "series": ["Si–OSi(OH)₃, with OH or F on the centre, in which what changes is the number of F groups on the centre", "M(OH)₂F–OM(OH)₃, in which what changes is the element M", "Si(OH)₂F–OSi(OH)₃ with each etchant"], "structures_ang": {"the separate cluster": ["O -1.373 -2.008 1.056", "Si -1.193 -0.834 -0.059", "O -0.459 -1.336 -1.431", "O -2.723 -0.322 -0.278", "O -0.245 0.373 0.488", "Si 1.176 1.127 0.499", "O 1.483 1.993 -0.837", "O 2.341 0.025 0.709", "F 1.125 2.130 1.755", "H -0.593 -2.498 1.358", "H -0.848 -2.066 -1.935", "H -2.898 0.391 -0.910", "H 0.929 2.752 -1.075", "H 3.277 0.275 0.660"], "the reactants' complex": ["O 1.852 -0.610 2.009", "Si 0.295 -0.150 1.918", "O 0.075 1.422 1.548", "O -0.394 -0.289 3.393", "O -0.441 -1.100 0.809", "Si -1.475 -1.316 -0.415", "O -2.679 -0.238 -0.425", "O -0.681 -1.457 -1.822", "F -2.195 -2.733 -0.176", "F 0.616 2.099 -0.996", "F 1.364 0.204 -2.035", "O 2.999 -1.152 -0.351", "O -2.088 2.197 -1.322", "H 2.310 -0.843 1.154", "H 0.301 1.722 0.638", "H -0.290 -1.121 3.877", "H -2.494 0.690 -0.750", "H 0.105 -0.875 -1.971", "H 1.000 1.175 -1.520", "H 2.439 -0.677 -1.007", "H 2.918 -2.089 -0.585", "H -1.110 2.251 -1.236", "H -2.430 2.891 -0.737"], "saddle 1": ["O 0.939 2.132 2.576", "Si -0.027 1.351 1.509", "O -1.075 2.446 0.903", "O -0.719 0.175 2.392", "O 0.801 0.715 0.258", "Si 1.921 -0.356 -0.236", "O 2.246 -0.351 -1.842", "O 2.108 -1.721 0.656", "F 3.297 0.391 0.252", "F -2.443 1.645 -1.257", "F 0.131 -1.527 -0.976", "O -1.572 -1.919 0.969", "O -1.390 -0.130 -2.452", "H 1.332 2.976 2.310", "H -0.830 0.231 -3.158", "H -1.061 -0.630 1.911", "H 1.583 -0.816 -2.375", "H 1.410 -2.377 0.509", "H -1.591 2.191 0.104", "H -0.941 -1.849 0.204", "H -1.375 -2.770 1.388", "H -0.780 -0.681 -1.865", "H -1.964 0.871 -1.778"], "intermediate 1": ["O 0.228 -1.291 -2.107", "Si 0.101 -1.871 -0.584", "O 0.758 -3.374 -0.647", "O -1.460 -2.042 -0.122", "O 0.930 -0.920 0.424", "Si 0.942 0.204 1.640", "O 2.290 0.316 2.619", "O -0.383 1.245 1.770", "F 0.238 -0.868 2.768", "F -3.072 -0.006 -0.808", "F 1.644 1.386 0.550", "O -1.619 1.850 -0.542", "O 0.682 1.396 -1.946", "H 0.430 -0.327 -2.182", "H 0.633 -3.962 0.112", "H -2.089 -1.317 -0.341", "H 2.967 0.914 2.272", "H -1.059 0.918 2.383", "H 1.195 1.469 -1.108", "H -1.178 1.705 0.341", "H -2.426 0.839 -0.705", "H -0.878 1.773 -1.193", "H 1.125 1.966 -2.593"], "saddle 2": ["O -1.983 1.067 1.630", "Si -1.252 0.764 0.197", "O -2.279 -0.082 -0.730", "O -0.890 2.183 -0.515", "O 0.148 -0.105 0.406", "Si 1.789 0.383 1.351", "O 1.976 -1.201 1.771", "O 2.410 1.028 -0.025", "F 0.805 1.345 2.250", "F 3.114 0.842 2.265", "F 0.175 -2.438 0.116", "O -2.427 -2.736 -0.306", "O 0.997 1.526 -2.381", "H -1.409 1.413 2.332", "H -2.415 -1.057 -0.578", "H -0.263 2.112 -1.273", "H 1.393 -1.858 1.344", "H 1.868 1.052 -0.840", "H 1.475 2.178 -2.917", "H -2.611 -3.225 -1.123", "H -1.450 -2.812 -0.169", "H 0.114 -1.214 0.200", "H 0.716 0.837 -3.005"], "the products' complex": ["O -1.378 -0.773 1.167", "Si 0.056 -1.062 1.930", "O -0.222 -1.769 3.379", "O 0.796 0.329 2.335", "O 0.964 -2.050 1.002", "Si 0.148 -0.196 -2.311", "O -0.103 1.276 -1.587", "O 1.114 -1.371 -1.599", "F 1.475 0.431 -3.165", "F -0.602 -0.528 -3.731", "F -1.203 -0.909 -1.496", "O 1.756 1.877 0.357", "O -2.012 1.804 0.310", "H -1.407 -0.960 0.202", "H -0.718 -2.600 3.394", "H 1.148 0.918 1.614", "H 1.130 1.749 -0.397", "H 2.048 -1.306 -1.849", "H 1.705 2.821 0.570", "H -0.883 1.388 -0.989", "H -2.941 1.819 0.034", "H 1.035 -1.846 0.033", "H -1.906 0.959 0.798"], "saddle 3": ["O 0.184 2.974 -0.548", "Si -0.313 1.431 -0.782", "O -1.943 1.281 -0.672", "O 0.149 1.061 -2.287", "O 0.420 0.392 0.284", "Si -0.049 0.035 2.049", "O -0.751 -1.394 1.635", "O -0.848 1.501 2.003", "F -0.395 -0.197 3.688", "F 1.559 0.012 2.369", "F 0.757 -1.413 -2.638", "O 2.120 -1.066 -0.614", "O -1.116 -2.236 -0.953", "H -0.031 3.376 0.308", "H -2.305 1.409 0.220", "H 0.350 0.105 -2.513", "H -0.810 -1.635 0.678", "H -1.314 1.737 2.818", "H -0.430 -1.992 -1.626", "H 1.677 -1.291 -1.516", "H 2.943 -0.587 -0.805", "H 1.302 -0.299 -0.126", "H -1.156 -3.203 -0.970"], "intermediate 2": ["O 0.348 2.830 -1.174", "Si -0.554 1.477 -1.003", "O -2.132 1.827 -0.804", "O -0.229 0.587 -2.310", "O -0.103 0.641 0.379", "Si -1.108 -0.472 1.703", "O -1.121 -1.726 0.670", "O -2.221 0.761 1.644", "F -1.897 -1.295 2.924", "F 0.221 -0.243 2.612", "F -0.141 -1.839 -1.700", "O 2.346 -2.085 -1.027", "O 2.391 0.185 0.378", "H 0.166 3.581 -0.590", "H -2.464 1.563 0.087", "H -0.205 -0.416 -2.150", "H -0.715 -1.703 -0.244", "H -3.004 0.622 2.198", "H 2.750 0.014 1.262", "H 1.399 -2.031 -1.343", "H 2.888 -2.055 -1.829", "H 0.917 0.455 0.437", "H 2.468 -0.677 -0.122"], "saddle 4": ["O 0.351 2.863 -1.263", "Si -0.530 1.505 -1.020", "O -2.107 1.866 -0.794", "O -0.240 0.592 -2.325", "O -0.066 0.705 0.361", "Si -1.162 -0.525 1.788", "O -1.058 -1.742 0.737", "O -2.265 0.694 1.628", "F -1.936 -1.350 2.990", "F 0.148 -0.178 2.669", "F -0.167 -1.828 -1.636", "O 2.356 -2.077 -1.099", "O 2.456 0.139 0.420", "H 0.189 3.622 -0.682", "H -2.442 1.547 0.076", "H -0.223 -0.403 -2.140", "H -0.679 -1.697 -0.194", "H -3.074 0.586 2.152", "H 2.767 -0.101 1.306", "H 1.394 -2.019 -1.361", "H 2.854 -1.989 -1.926", "H 0.927 0.488 0.431", "H 2.507 -0.698 -0.119"]}, "run_times": ["search by a learned potential (OrbMol-v2) plus a model of solvation, 3 runs (9 to 23 atoms): 110 to 1,173 s each on 16 vCPUs (AMD EPYC, Intel Xeon).", "convergence of saddles, with the descents to their ends, by B3LYP-D4 in C-PCM water, in PySCF, 4 runs (23 atoms): 560 to 736 s each on 8 vCPUs (AMD EPYC, Intel Xeon).", "relaxation of the lowest candidates by B3LYP-D4 in C-PCM water, in PySCF, 6 runs (14 to 23 atoms): 41 to 822 s each on 8 vCPUs (AMD EPYC, Intel Xeon).", "vibrations by B3LYP-D4 in C-PCM water, in PySCF, 9 runs (14 to 23 atoms): 184 to 806 s each on 16 vCPUs (AMD EPYC).", "relaxation of the lowest candidates by B3LYP-D4 in C-PCM water, in PySCF, 4 runs (2 to 9 atoms): 12 to 82 s each on 4 vCPUs (AMD EPYC).", "vibrations by B3LYP-D4 in C-PCM water, in PySCF, 4 runs (2 to 9 atoms): 7 to 95 s each on 4 vCPUs (AMD EPYC).", "search by a learned potential (OrbMol-v2) plus a model of solvation, 3 runs (2 to 9 atoms): 11 to 208 s each on 4 vCPUs (AMD EPYC).", "def2-TZVPD single points in PySCF, in four functionals in SMD water, and in ωB97M-V also in C-PCM and a vacuum, 13 runs (2 to 23 atoms): 11 to 1,150 s each on 4 vCPUs (AMD EPYC, Intel Xeon)."]}